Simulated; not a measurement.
{"formula": "Zn3ScGaO6", "space_group": "R3m", "property": "infrared spectrum", "method": {"name": "r²SCAN, from the harmonic vibrations at Γ and the Born charges", "program": "dft", "known_error": "In our tests of r²SCAN on 200 measured infrared and Raman lines of 41 crystals, half of the frequencies were within 1.6% and nine in ten within 7%, soft ones worst, but no intensity was compared with a measurement."}, "notes": ["By symmetry, the optical modes are 10A1 + 10E, seen in both Raman and infrared spectra.", "Only a few kinds of bond are examined in naming a mode's motion, so it may also stretch others.", "The lines are at their harmonic, transverse frequencies. Stability away from Γ wasn't calculated. Intensities are areas, averaged over directions and for a mole of the formula as it's written. A relative one has the largest as 100. Brackets give the direction of the field that is absorbed. Only the main shares of the kinetic energy are given.", "The remaining notes are on the crystal's structure and ground state.", "The gap of an oxide of Zn, Cd, In or tetravalent Sn in r²SCAN is often half the real one."], "values": {"infrared_active_lines": 20, "strongest_line_cm-1": 300, "its_intensity_km_per_mol": 2496, "total_intensity_km_per_mol": 7234, "highest_polar_longitudinal_frequency_cm-1": 676, "lines": [{"frequency_cm-1": 61, "symmetry": "E (⊥ c)", "relative_intensity": 0, "raman_active": true, "kinetic_energy": "Zn 47%, O 23%, Sc 17%"}, {"frequency_cm-1": 73, "symmetry": "E (⊥ c)", "relative_intensity": 0, "raman_active": true, "kinetic_energy": "Zn 45%, Sc 31%, O 25%"}, {"frequency_cm-1": 100, "symmetry": "E (⊥ c)", "relative_intensity": 0, "raman_active": true, "kinetic_energy": "Zn 82%"}, {"frequency_cm-1": 145, "symmetry": "E (⊥ c)", "relative_intensity": 0, "raman_active": true, "kinetic_energy": "Ga 53%, Zn 37%"}, {"frequency_cm-1": 152, "symmetry": "A1 (∥ c)", "relative_intensity": 3, "raman_active": true, "kinetic_energy": "Zn 30%, Ga 29%, O 27%"}, {"frequency_cm-1": 166, "symmetry": "A1 (∥ c)", "relative_intensity": 0, "raman_active": true, "kinetic_energy": "Zn 80%"}, {"frequency_cm-1": 246, "symmetry": "A1 (∥ c)", "relative_intensity": 3, "raman_active": true, "kinetic_energy": "Zn 76%"}, {"frequency_cm-1": 300, "symmetry": "E (⊥ c)", "relative_intensity": 100, "raman_active": true, "kinetic_energy": "O 63%, Sc 36%"}, {"frequency_cm-1": 300, "symmetry": "A1 (∥ c)", "relative_intensity": 5, "raman_active": true, "kinetic_energy": "Sc 45%, Zn 42%"}, {"frequency_cm-1": 347, "symmetry": "A1 (∥ c)", "relative_intensity": 58, "raman_active": true, "kinetic_energy": "O 59%, Ga 31%"}, {"frequency_cm-1": 379, "symmetry": "E (⊥ c)", "relative_intensity": 2, "raman_active": true, "kinetic_energy": "O 98%"}, {"frequency_cm-1": 400, "symmetry": "E (⊥ c)", "relative_intensity": 32, "raman_active": true, "kinetic_energy": "O 85%", "motion": "stretches Zn–O"}, {"frequency_cm-1": 428, "symmetry": "E (⊥ c)", "relative_intensity": 27, "raman_active": true, "kinetic_energy": "O 87%", "motion": "stretches Zn–O"}, {"frequency_cm-1": 433, "symmetry": "E (⊥ c)", "relative_intensity": 15, "raman_active": true, "kinetic_energy": "O 87%", "motion": "stretches Zn–O"}, {"frequency_cm-1": 487, "symmetry": "A1 (∥ c)", "relative_intensity": 17, "raman_active": true, "kinetic_energy": "O 92%"}, {"frequency_cm-1": 561, "symmetry": "A1 (∥ c)", "relative_intensity": 0, "raman_active": true, "kinetic_energy": "O 97%", "motion": "stretches Ga–O and Zn–O"}, {"frequency_cm-1": 574, "symmetry": "A1 (∥ c)", "relative_intensity": 0, "raman_active": true, "kinetic_energy": "O 89%", "motion": "stretches Zn–O and Ga–O"}, {"frequency_cm-1": 608, "symmetry": "E (⊥ c)", "relative_intensity": 22, "raman_active": true, "kinetic_energy": "O 86%", "motion": "stretches Ga–O"}, {"frequency_cm-1": 649, "symmetry": "A1 (∥ c)", "relative_intensity": 3, "raman_active": true, "kinetic_energy": "O 81%", "motion": "stretches Zn–O"}, {"frequency_cm-1": 655, "symmetry": "A1 (∥ c)", "relative_intensity": 0, "raman_active": true, "kinetic_energy": "O 94%", "motion": "stretches Zn–O"}]}, "structure": {"cell": {"a": 3.256, "c": 41.267}, "sites": [["Zn", "3a", 0, 0, 0], ["Zn", "3a", 0, 0, 0.1263], ["Zn", "3a", 0, 0, 0.5225], ["Sc", "3a", 0, 0, 0.2613], ["Ga", "3a", 0, 0, 0.3965], ["O", "3a", 0, 0, 0.0633], ["O", "3a", 0, 0, 0.174], ["O", "3a", 0, 0, 0.3487], ["O", "3a", 0, 0, 0.4445], ["O", "3a", 0, 0, 0.57], ["O", "3a", 0, 0, 0.9527]], "relaxed_in": "r²SCAN", "starting_structure": "a calculated one, made by putting other elements into a structure from the Materials Project or the Crystallography Open Database and relaxing it with the learned potential PET-OMat"}, "ground_state": {"method": "r²SCAN", "program": "dft", "energy_above_hull_meV_per_atom": 24, "magnetic_order": "none"}, "notes_on_the_results": {"notes": ["The Born charges, as means over directions and each element's atoms, are 2.12 for Zn, 3.75 for Sc, 3.02 for Ga and −2.19 for O. A line's dipole needn't follow from the mean Born charges, since their principal values run from 2.76 to 4.24 for Sc."]}, "run_times": {"this_property": ["r²SCAN DFPT Γ-point phonons, permittivity and Born charges with their ground state (11 atoms, 128 k-points, further k-points of its own for the field's response): 31 s on 16 vCPUs (AMD EPYC)."]}}